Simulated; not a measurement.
{"formula": "ZrIrGe", "space_group": "Pnma", "property": "relaxed structure and formation energy", "method": {"name": "r²SCAN", "program": "dft", "known_error": "On alloys and other crystals with few anions or none in our tests, it missed measured formation enthalpies by 0.05 eV per atom and volumes by 1.5% on average. Its competing phases and elements may have used one too. Put on one zero, their energies agreed within 0.13 meV per atom in nine of ten, but about one magnetic run in fifty ended in another state."}, "notes": ["A learned potential took the relaxation's first steps, and DFT finished it. No distortion of lower symmetry was looked for, except any that an order of spins or orbitals brings, so the crystal may be unstable against one.", "The values with spin–orbit coupling rest on a further run, with no atom moved. All the others leave it out.", "The hull is built from a list of measured and predicted phases of these elements, in the same method. Most of those were relaxed by a learned potential and then loosely by DFT, which in a few left the potential's cell as it was.", "In our tests the cohesive energies of 22 transition metals missed by 0.4 eV per atom on average, and a compound carries its elements' errors in proportion.", "The states at the Fermi level are averaged over about 0.1 eV.", "The formation energy is relative to ω-Zr (lower in r²SCAN than its usual form), fcc Ir and diamond Ge."], "caution": "Some of these results are doubtful; see the notes after them.", "structure": {"cell": {"a": 6.605, "b": 4.043, "c": 7.538}, "sites": [["Zr", "4c", 0.0197, 0.25, 0.1877], ["Ir", "4c", 0.1503, 0.25, 0.5651], ["Ge", "4c", 0.2702, 0.25, 0.8829]], "relaxed_in": "r²SCAN", "before_relaxation": {"source": "a calculated one from the Materials Project", "space_group": "Pnma", "cell": {"a": 6.607, "b": 4.044, "c": 7.543}, "sites": [["Zr", "4c", 0.0194, 0.25, 0.1872], ["Ir", "4c", 0.1511, 0.25, 0.5658], ["Ge", "4c", 0.2709, 0.25, 0.8829]]}}, "values": {"formation_energy_eV_per_atom": -0.968, "energy_above_hull_meV_per_atom": 0, "cohesive_energy_eV_per_atom": 6.53, "band_gap_eV": 0.0, "states_at_fermi_level_per_eV_per_atom": 0.58, "unenhanced_sommerfeld_coefficient_mJ_per_K2_per_mol_of_atoms": 1.37, "density_g_per_cm3": 11.75, "volume_Å3_per_atom": 16.77, "magnetic_order": "none", "formation_energy_with_spin_orbit_eV_per_atom": -0.962, "band_gap_with_spin_orbit_eV": 0.0, "states_at_fermi_level_with_spin_orbit_per_eV_per_atom": 0.58, "dimensions_of_bonding": 3, "is_polar": false, "nearest_neighbours_Å": {"Ir–Ge": 2.5, "Zr–Ge": 2.83}, "neighbours": {"Zr": "5 Ge (3 at 2.83 and 2 at 2.86 Å), 6 Ir (3 at 2.97, 1 at 3.10 and 2 at 3.11 Å) and 4 Zr (2 at 3.43 and 2 at 3.49 Å)", "Ir": "4 Ge (2 at 2.50, 1 at 2.52 and 1 at 2.54 Å), 6 Zr (3 at 2.97, 1 at 3.10 and 2 at 3.11 Å) and 2 Ir at 3.00 Å [distorted cuboctahedron]", "Ge": "4 Ir (2 at 2.50, 1 at 2.52 and 1 at 2.54 Å) and 5 Zr (3 at 2.83 and 2 at 2.86 Å)"}, "shortest_distances_of_other_pairs_Å": {"Ge–Ge": 3.86}, "lowest_mixture_of_other_formulas": [{"formula": "Zr4Ir7Ge6", "space_group": "Im-3m", "share_of_atoms": 0.675, "formation_energy_eV_per_atom": -0.84, "structure_is_by_analogy": true}, {"formula": "Zr5Ge4", "space_group": "P4_12_12", "share_of_atoms": 0.214, "formation_energy_eV_per_atom": -0.921, "structure_is_from": "the Materials Project"}, {"formula": "ZrIr", "space_group": "Cmcm", "share_of_atoms": 0.111, "formation_energy_eV_per_atom": -0.972, "structure_is_from": "the Materials Project"}], "energy_above_that_mixture_meV_per_atom": -96}, "measured": ["The measured electron–phonon coupling is 0.51, by McMillan's formula from the critical temperature, on a polycrystal (Meena et al., arXiv:2510.03188, 2025).", "The measured superconducting critical temperature is 2.84 K, by magnetisation, on a polycrystal (Meena et al., arXiv:2510.03188, 2025).", "The measured Sommerfeld coefficient is 8.25 mJ/K² per mole of formula units, from the heat capacity, on a polycrystal (Meena et al., arXiv:2510.03188, 2025).", "Measured: Sommerfeld coefficient 2.75 mJ/(K² mol of atoms) (from the heat capacity, on a polycrystal)."], "notes_on_the_results": {"notes": ["Learned potentials relaxed some other structures of this formula and put them higher, and DFT didn't calculate them, so one may still be lower. The nearest is in space group P-62c, and is estimated to lie about 50 meV per atom higher.", "The relaxed crystal is itself among the listed phases, one from the Materials Project, and the Materials Project or the COD lists a sample in its space group.", "No lower state came from starting with parallel or opposed spins."]}, "run_times": {"relaxation_and_ground_state": ["r²SCAN single point, 9 runs (12 atoms): from 11 s (168 k-points, light settings) to 40 s (168 k-points, spin-polarised, light settings) on 4 vCPUs (AMD EPYC), summing to 3.1 min.", "r²SCAN single point, 4 runs: from 10 s (12 atoms, 450 k-points) to 27 s (24 atoms, 96 k-points, spin-polarised, light settings) on 16 vCPUs (AMD EPYC), summing to 75 s.", "r²SCAN relaxation (12 atoms, 200 k-points, 7 steps): 14 s on 16 vCPUs (AMD EPYC).", "r²SCAN single point with band energies (12 atoms, 224 k-points, bands at 210 k-points): 13 s on 16 vCPUs (AMD EPYC).", "r²SCAN single point with density of states (12 atoms, 108 k-points, 864-point k-mesh for the density of states): 12 s on 16 vCPUs (AMD EPYC).", "r²SCAN+SOC single point with density of states (12 atoms, 108 k-points, 864-point k-mesh for the density of states): 39 s on 16 vCPUs (AMD EPYC).", "Together these used 53 vCPU-minutes."]}}